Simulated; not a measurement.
{"formula": "BaY2PdO5", "space_group": "P4/mbm", "property": "large polarons", "method": {"name": "r²SCAN, by Fröhlich's model and Feynman's solution of it, from the band masses, the Born charges and the vibrations at Γ", "program": "dft", "known_error": "In our tests on six simple semiconductors and halides, the electrons' coupling lay within 20% of the value that follows from measurements in five (listed by Devreese, arXiv:cond-mat/0004497) and was half of it in CuCl (whose measured phonon we took from memory), and holes, edges of d or f bands and compounds of Pb, Bi or Po weren't tested."}, "notes": ["Masses are in electron masses, at the polar phonons' energy from each band edge, and α is the Fröhlich coupling. The model leaves out short-range forces, which can trap a carrier whatever its α.", "Here k is in the reciprocal vectors of the cell that is given.", "The remaining notes are on the crystal's structure and ground state.", "In our tests on compounds of Rh, Ir, Pd, Pt or Au with oxygen or a halogen, the gap in r²SCAN was typically 30 to 50% narrower than HSE06's, which may itself be too wide."], "structure": {"cell": {"a": 6.525, "c": 5.86}, "sites": [["Ba", "2a", 0, 0, 0], ["Y", "4h", 0.1736, 0.6736, 0.5], ["Pd", "2d", 0, 0.5, 0], ["O", "2b", 0, 0, 0.5], ["O", "8k", 0.3593, 0.8593, 0.2587]], "relaxed_in": "r²SCAN", "starting_structure": "a measured one from the Crystallography Open Database"}, "values": {"electron_frohlich_coupling": null, "electron_polaron_binding_meV": null, "electron_polaron_mass_m_e": null, "hole_frohlich_coupling": 4.45, "hole_polaron_binding_meV": 246, "hole_polaron_mass_m_e": null, "mean_longitudinal_polar_phonon_meV": 52}, "ground_state": {"method": "r²SCAN", "program": "dft", "energy_above_hull_meV_per_atom": 5, "magnetic_order": "none"}, "notes_on_the_results": {"notes": ["ε∞ is 5.05 and ε₀ is 23.3, and 1/ε∞ − 1/ε₀, as a mean over directions, is 0.155. The longitudinal polar modes that screen most lie between 23 and 87 meV. One mean stands for them only roughly.", "Electrons, at a point near k = (0.32, 0.25, 0.5): the conductivity mass is 3.7, and α uses ⟨√m⟩² = 4.5. Summed over the polar modes, α is 5.52, and with a mean phonon of 52 meV the length √(ħ/2mω) is 4.0 Å. The polaron is bound by 317 meV, and its mass is 42. With the band's anisotropy, the coupling adds to the polaron's mass, to first order, as α = 7.77 would in a round band. By direction and band, the masses run from about 1.7 to 42 or more, so one mass stands for them only roughly. The polaron's binding and mass are unsure, since so strongly coupled a carrier may well trap itself and hop, which a large polaron's model doesn't describe. None of these numbers for the electrons counts as a value, since in some directions their band turns back short of the energy at which its mass is fitted, so that the fitted masses jump from one direction to the next.", "Holes, at Z: the conductivity mass is 3.2, and α uses ⟨√m⟩² = 3.0, over 3 bands. Summed over the polar modes, α is 4.45, and with a mean phonon of 52 meV the length √(ħ/2mω) is 5.0 Å. The polaron is bound by 246 meV, and its mass is 10. The bands' mixing, which is left out, would make the polaron heavier. By direction and band, the masses run from about 1.6 to 6.9 or more, so one mass stands for them only roughly. So heavy a carrier, with so short a length, may really be a small polaron, which this model doesn't describe. The band is no ellipsoid, and by a rough estimate its warping could change the polaron's mass by over a fifth. So the polaron's mass counts as no value. Another valley at M, 0.07 eV further from the gap, is left out.", "Each band within 0.12 eV of an edge is calculated out to 0.4 Å⁻¹ from it, and interpolated smoothly between the calculated directions. The conductivity mass is from the carriers' mean squared speed in those bands, by Boltzmann's weights. Their kT is set to two fifths of the phonons' energy, so that a parabolic band's current would be carried at that energy.", "For the coupling and the range of masses, a band is taken as a parabola in each direction, which understates α and the polaron's mass where it flattens further out. Where it doesn't reach the phonons' energy, the parabola is fitted where it comes nearest to that, and is rough. In the coupling, a split-off band counts by its Boltzmann factor at 300 K, or is left out if it's over 0.04 eV away and flat in some direction. A polaron's mass is the conductivity mass times the factor that Feynman's whole solution gives for the ellipsoid that best fits its band."]}, "run_times": {"this_property": ["r²SCAN DFPT Γ-point phonons, permittivity and Born charges with their ground state (18 atoms, 54 k-points, 54-point k-mesh for the density and further k-points of its own for the field's response): 33 s on 16 vCPUs (AMD EPYC).", "r²SCAN single point with band energies, 2 runs (18 atoms, 36 k-points): 7 s (bands at 49 k-points) and 15 s (bands at 196 k-points) on 16 vCPUs (AMD EPYC).", "r²SCAN single point with band energies, 5 runs (18 atoms, 36 k-points): from 9 s (bands at 10 k-points) to 26 s (bands at 7 k-points) on 4 vCPUs, summing to 65 s.", "Together these used 19 vCPU-minutes."]}}